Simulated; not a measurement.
{"formula": "Mg2ZrRh4Ga", "space_group": "P4/mmm", "property": "orbital make-up of the electronic states", "method": {"name": "r²SCAN, with Löwdin's projections of the states", "program": "our DFT code", "known_error": "In our tests on 61 crystals, our DFT code and VASP agreed within 0.05 eV on a centre and 1 point on a share nine times in ten, but another choice of orbitals often changes a share by 10 to 60% of itself, and typically moves a centre by 0.1 eV, or by 0.3 for an early metal's d and 0.7 for a metal's p."}, "notes": ["Our DFT code projects the states on free atoms' orbitals, made orthogonal by Löwdin's method, and our own script averages over energy, so counts and shares are approximate.", "A shell's centre is the mean energy of the middle 80% of its filled states, over all its element's atoms, and its marks are the means around their 10% and 90% points. Its count includes its share of the bonds, so a formally empty shell has one too.", "Energies are from the Fermi level, and states are counted down to −12 eV, or −17 for Zr 4d, Ga 4s and Ga 4p. A shell may have gaps between its marks, so its centre is a mean and needn't be a level. Weight in a distant band can pull a mark far out, and the centre too.", "Densities of states are of both spins, and are converged to about 5%, except beside narrow peaks and in dips. Those at the Fermi level are averaged over about 0.1 eV, so beside a steep edge they take in its tail.", "The rest of the states lies in shells that aren't named, such as most elements' outer s, or in no orbital, as between the atoms. Most metals' empty p shells aren't projected on, so their neighbours' counts and shares take in part of that weight."], "values": {"filled_shells": {"Zr 4d": {"electrons_per_atom": 2.9, "centre_eV": -3.04, "lower_mark_eV": -4.6, "upper_mark_eV": -1.0}, "Rh 4d": {"electrons_per_atom": 8.6, "centre_eV": -2.56, "lower_mark_eV": -4.2, "upper_mark_eV": -1.2}, "Ga 4s": {"electrons_per_atom": 1.2, "centre_eV": -7.25, "lower_mark_eV": -8.4, "upper_mark_eV": -3.3}, "Ga 4p": {"electrons_per_atom": 2.5, "centre_eV": -3.53, "lower_mark_eV": -5.5, "upper_mark_eV": -0.9}}, "states_at_the_fermi_level_per_eV_per_atom": 0.23, "mean_states_per_eV_per_atom_in_ranges_from_the_fermi_level": {"−1.5 to 0 eV": 0.68, "−0.3 to 0 eV": 0.26, "0 to 0.3 eV": 0.19, "0 to 1.5 eV": 0.34}, "shares_at_the_fermi_level_percent": {"Rh 4d": 50, "Zr 4d": 13, "Ga 4p": 12, "the rest": 25}, "states_at_the_fermi_level_per_eV_per_atom_of_its_element": {"Zr 4d": 0.24, "Rh 4d": 0.23, "Ga 4s": 0.008, "Ga 4p": 0.22}}, "structure": {"cell": {"a": 4.373, "c": 6.266}, "sites": [["Mg", "1a", 0, 0, 0], ["Mg", "1d", 0.5, 0.5, 0.5], ["Zr", "1b", 0, 0, 0.5], ["Rh", "4i", 0, 0.5, 0.239], ["Ga", "1c", 0.5, 0.5, 0]], "relaxed_in": "r²SCAN", "starting_structure": "a calculated one from the Open Quantum Materials Database"}, "ground_state": {"method": "r²SCAN", "program": "our DFT code", "energy_above_hull_meV_per_atom": 0, "magnetic_order": "none"}, "notes_on_the_results": {"notes": ["Within 1.5 eV of the Fermi level the density of states, per eV and atom and averaged over about 0.1 eV, is highest (1.76) at the lower end of that range. Within 1.5 eV of the Fermi level it is lowest (0.17) at +0.40 eV."]}, "run_times": {"this_property": ["Our DFT code, r²SCAN single point with density of states (8 atoms, 384 k-points, 2,475-point k-mesh for the density of states): 13 s on 16 vCPUs (AMD EPYC)."]}}